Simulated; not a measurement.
{"formula": "Sr2Pt3Al5", "space_group": "Cmc2_1", "property": "electric field gradients and quadrupole couplings", "method": {"name": "r²SCAN", "program": "dft", "known_error": "These runs use's own PAW data, which differ from the ground state's."}, "notes": ["The gradients are for atoms at rest. Vzz is the tensor's principal value of largest size. A coupling is the size of eQVzz/h, for the isotope's tabulated quadrupole moment Q (Stone, IAEA, INDC(NDS)-0833, 2021). A site's number counts its element's sites in the structure's order.", "Spin–orbit coupling is left out, which can move the gradients at and beside Pt. In our tests it moved some heavy elements' by next to nothing, and Bi's in Bi₂Se₃ by over half."], "caution": "Some of these results are doubtful; see the notes after them.", "values": {"sites": {"Sr1": {"Vzz_1e21_V_per_m2": 3.45, "asymmetry": 0.37, "isotope": "87Sr", "quadrupole_coupling_size_MHz": 25.4, "highest_NQR_line_MHz": 4.19}, "Sr2": {"Vzz_1e21_V_per_m2": 5.56, "asymmetry": 0.45, "isotope": "87Sr", "quadrupole_coupling_size_MHz": 41.0, "highest_NQR_line_MHz": 6.72}, "Pt1": {"Vzz_1e21_V_per_m2": 28.1, "asymmetry": 0.03, "Vzz_axis": "at 89° to its shortest bond (to Al)"}, "Pt2": {"Vzz_1e21_V_per_m2": -12.3, "asymmetry": 0.22, "Vzz_axis": "along a"}, "Pt3": {"Vzz_1e21_V_per_m2": 13.9, "asymmetry": 0.67, "Vzz_axis": "at 65° to its shortest bond (to Al)"}, "Al1": {"Vzz_1e21_V_per_m2": 2.66, "asymmetry": 0.13, "isotope": "27Al", "quadrupole_coupling_size_MHz": 9.45, "highest_NQR_line_MHz": 2.82}, "Al2": {"Vzz_1e21_V_per_m2": 1.33, "asymmetry": 0.58, "isotope": "27Al", "quadrupole_coupling_size_MHz": 4.7, "highest_NQR_line_MHz": 1.33}, "Al3": {"Vzz_1e21_V_per_m2": 2.25, "asymmetry": 0.19, "isotope": "27Al", "quadrupole_coupling_size_MHz": 7.97, "highest_NQR_line_MHz": 2.37}, "Al4": {"Vzz_1e21_V_per_m2": -2.41, "asymmetry": 0.69, "isotope": "27Al", "quadrupole_coupling_size_MHz": 8.53, "highest_NQR_line_MHz": 2.37}, "Al5": {"Vzz_1e21_V_per_m2": 2.52, "asymmetry": 0.48, "isotope": "27Al", "quadrupole_coupling_size_MHz": 8.92, "highest_NQR_line_MHz": 2.57}}}, "structure": {"cell": {"a": 4.342, "b": 26.533, "c": 6.874}, "sites": [["Sr", "4a", 0, 0.0185, 0], ["Sr", "4a", 0, 0.3202, 0.043], ["Pt", "4a", 0, 0.112, 0.7545], ["Pt", "4a", 0, 0.2733, 0.5603], ["Pt", "4a", 0, 0.435, 0.7875], ["Al", "4a", 0, 0.1058, 0.3678], ["Al", "4a", 0, 0.2067, 0.8635], ["Al", "4a", 0, 0.2146, 0.2546], ["Al", "4a", 0, 0.3687, 0.5069], ["Al", "4a", 0, 0.4338, 0.1593]], "relaxed_in": "r²SCAN", "starting_structure": "a guess, made by putting other elements into a known structure and scaling its cell"}, "ground_state": {"method": "r²SCAN", "program": "dft", "energy_above_hull_meV_per_atom": 139, "magnetic_order": "none"}, "notes_on_the_results": {"notes": ["At Pt2, a coarser mesh of k-points changes the gradient by 5%.", "By Löwdin's projections in the DFT code, Pt1's d orbitals hold 9.06 electrons, and dxy + dx²−y² − (dxz + dyz)/2 − dz² is −0.08, with z along the axis of Vzz; Pt2's d orbitals hold 9.02 electrons, and dxy + dx²−y² − (dxz + dyz)/2 − dz² is +0.04, with z along the axis of Vzz; Pt3's d orbitals hold 9.11 electrons, and dxy + dx²−y² − (dxz + dyz)/2 − dz² is −0.03, with z along the axis of Vzz. These counts move charge from anions to cations, so they compare only between sites with like neighbours, and to about 0.03 electron. A positive imbalance makes Vzz more positive, but uneven p orbitals, which aren't counted, often outweigh it.", "The gradient at Pt1, Pt2 and Pt3 is what is left of large parts that cancel.", "At Sr1, Sr2, Al1, Al2, Al3, Al4 and Al5, a coarser mesh of k-points may change the gradient by up to a quarter, or by 0.04 × 10²¹ V/m² where it is small.", "We haven't compared a gradient at Pt1, Pt2 and Pt3 with measurement, so the known error doesn't cover it.", "The remaining notes are on the crystal's structure and ground state.", "The crystal's relaxation moved far from the starting structure.", "Another structure of this formula, one from Alexandria in space group Ibam, lies 79 meV per atom below the crystal."]}, "run_times": {"this_property": ["r²SCAN single point with electric field gradients (20 atoms, 560 k-points): 80 s on 4 vCPUs (AMD EPYC).", "r²SCAN single point with electric field gradients on a coarser k-mesh as a check (20 atoms, 288 k-points): 88 s on 4 vCPUs (Intel Xeon).", "r²SCAN single point (20 atoms, 288 k-points): 30 s on 16 vCPUs (AMD EPYC).", "Together these used 19 vCPU-minutes."]}}